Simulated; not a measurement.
{"fragment": "RuCl(CO)3", "formula": "RuC3O3Cl", "face": "Ru(0001)", "about": "Part of a network of reactions for the thermal atomic layer deposition of Ru on itself. The slab was cut from the crystal at rev-vdW-DF2's lattice (a = 2.711, c = 4.276 Å), and is 6.4 Å thick, with its lowest 50% of atoms held. In rev-vdW-DF2's tests of this slab with Cl, CO and an adatom, a finer k-mesh than the energies' moved an energy of adsorption by up to 0.01 eV (0.5%), a wider cell (where the site was the same) by 0.01 eV (0.6%), and more held layers by 0.07 eV (3.3%), where the percentages are of those energies' mean size.", "method": "Plane-wave PAW DFT. rev-vdW-DF2 made the structures and vibrations, from starts that learned potentials proposed, and r²SCAN+rVV10, optB88-vdW and RPBE are single points on those structures. optB88-vdW is close kin to rev-vdW-DF2, so their agreement shows little, and RPBE has no dispersion, so it binds large fragments too weakly. A star marks what is adsorbed. Each fragment is alone in its cell on a clean face, where a film that grows is crowded and rough. Energies are electronic, with no zero-point energy unless they say so. The slab is Ru64, with its lowest 32 atoms held, in a cell of 1.02 nm² by 22.5 Å, with a dipole correction. Its k-mesh is 2×2 shifted for structures and 3×3 shifted for energies, which are extrapolated from a Gaussian smearing of 0.2 eV. Each energy had a search for lower electronic states. rev-vdW-DF2's also tested for a magnet, and the other methods have spin only where it found one. Free molecules and solids were relaxed in rev-vdW-DF2 too, in cells and meshes of their own, and each method has one cutoff for them and the slab. Atoms count as bonded within 1.22 times the sum of their covalent radii plus 0.1 Å, and hollows of different stacking aren't told apart. Wavenumbers are with the slab held still, so by the reduced mass the stretch of a bond to one of its atoms is too low, by up to about half where that atom is much the lighter.", "search": "The learned potential PET-MAD relaxed 112 starts, which were made by docking it at random sites. It then tried 96 changes to the lowest. Another learned potential relaxed 144 more starts. DFT relaxed 5 of the proposed structures.", "known_errors": ["Against 9 binding energies of H, O and small molecules on Ru, Rh and Ir, derived from measurements, the mean absolute error was 0.33 eV (29% of the mean size) in rev-vdW-DF2, 0.49 (43%) in r²SCAN+rVV10, 0.33 (29%) in optB88-vdW and 0.29 (25%) in RPBE. In rev-vdW-DF2, all of them were too strong. RPBE's error is mostly that of NH₃ and two alkanes, which it binds too weakly or not at all. In rev-vdW-DF2, 7 differences between them of over 0.2 eV (0.61 on average) were 25% off, and 100% had the right sign. So rev-vdW-DF2 missed our pass mark (0.2 eV and 25%, with differences under 50% off and 85% right in sign). Trends between faces are barely tested. No measured case had a halogen, a precursor or a large ligand, or was on Mo or a compound.", "In all 26 whole reactions that were checked against tabulated enthalpies (of metal halides, carbonyls and RuO₄), all four methods put the way from the gaseous precursor to the film too far uphill, by a mean 1.6 to 1.9 eV a molecule (47% to 57% of the mean size). Their spread doesn't show this error, and how it's shared among the steps is unknown.", "A random 75 early fragments were searched again, about three times as hard and from another seed. In rev-vdW-DF2 that found a state over 0.1 eV lower (3% of a mean formation energy) in 6 of them, by at most 0.8 eV. The larger ones among them had had about 50 to 65 starts on PET-MAD, where later ones have 112."], "first_starts_that_became_something_else_on_PET-MAD": {"RuCl(CO)2* + CO*": 20, "Ru(CO)3* + Cl*": 3, "Ru(CO)2* + CO* + Cl*": 2}, "formation_energy_eV": {"reaction": "Ru(solid) + 3 CH4(g) + 3 H2O(g) + HCl(g) → RuCl(CO)3* + 9.5 H2(g)", "rev-vdW-DF2": 2.05, "r²SCAN+rVV10": 2.3, "optB88-vdW": 1.8, "RPBE": 3.95, "range": "2.15 eV, 85% of their mean size (0.50 eV without RPBE)", "signs": "agree"}, "in_rev-vdW-DF2": {"bonded": "Ru to 3 Ru; C to 1 Ru (×2); C to 3 Ru; Cl to 1 Ru", "bonds_to_the_slab_Å": {"Ru1–Ru(s)": [2.5, 2.64, 2.73], "C2–Ru(s)": [2.07], "C4–Ru(s)": [2.05], "C6–Ru(s)": [2.02, 2.11, 2.15], "Cl8–Ru(s)": [2.45]}, "own_bonds_Å": {"Ru1–C2": 1.98, "C2–O3": 1.19, "Ru1–C4": 2.03, "C4–O5": 1.18, "Ru1–O7": 2.19, "C6–O7": 1.25, "Ru1–Cl8": 2.5}, "bader_charge_e": -1.14, "bader_charges_e": {"Ru1": 0.67, "C2": 0.73, "O3": -1.08, "C4": 0.74, "O5": -1.08, "C6": 0.41, "O7": -1.06, "Cl8": -0.46}, "work_function_eV": {"clean": 5.3, "with_it": 5.82}, "d_band_centre_of_the_bonded_atoms_when_clean_eV": -1.46, "largest_move_of_a_slab_atom_Å": 0.16, "wavenumbers_cm-1": "51 63 79 96 115 166 188 189 198 206 231 267 301 351 359 391 396 424 438 466 487 1409 1762 1799", "poses_and_their_eV_above_it_on_the_structures_mesh": [["Ru to 3 Ru; C to 1 Ru (×2); C to 3 Ru; Cl to 1 Ru", 0.0], ["Ru to 3 Ru; C to 1 Ru (×2); C to 3 Ru; Cl to 1 Ru", 0.02], ["Ru to 3 Ru; C to 3 Ru; C to 2 Ru; O to 1 Ru; C to 1 Ru; Cl to 1 Ru", 0.38], ["Ru to 3 Ru; C to 1 Ru (×2); Cl to 2 Ru", 0.43]], "structure_Å": "Ru1 0.00 0.00 2.12; C2 -0.66 1.86 2.12; O3 -1.01 2.67 2.91; C4 -1.88 -0.78 2.20; O5 -2.59 -1.05 3.10; C6 1.01 -2.33 1.38; O7 0.80 -1.99 2.56; Cl8 2.30 0.95 2.40; Ru(s) -1.75 -0.75 0.16; Ru(s) 0.96 -0.74 -0.07; Ru(s) -0.38 1.63 0.08; Ru(s) -0.42 -3.15 0.07; Ru(s) 2.36 -3.11 0.08; Ru(s) 2.35 1.58 0.03"}, "notes_on_the_results": {"doubts": ["It has a ligand that touches its Ru only by another atom than the usual C, which is 2.65 Å away."]}, "run_times": ["a search for a fragment's poses with the learned potential PET-MAD (72 atoms): 701 s on 16 vCPUs (AMD EPYC).", "relaxations with a learned potential, and not DFT (72 atoms): 31 s on one shared H100.", "rev-vdW-DF2 relaxation of a slab, 6 runs (64 to 72 atoms): 29 to 283 s each on 16 vCPUs (AMD EPYC, Intel Xeon).", "rev-vdW-DF2 single point on a slab, with a search for lower electronic states, 3 runs (64 to 72 atoms): 16 to 310 s each on 16 vCPUs (AMD EPYC).", "r²SCAN+rVV10 single point on a slab, with a search for lower electronic states, 2 runs (64 to 72 atoms): 130 to 202 s each on 16 vCPUs (AMD EPYC).", "optB88-vdW single point on a slab, with a search for lower electronic states, 2 runs (64 to 72 atoms): 32 to 60 s each on 16 vCPUs (AMD EPYC).", "RPBE single point on a slab, with a search for lower electronic states, 2 runs (64 to 72 atoms): 24 to 54 s each on 16 vCPUs (AMD EPYC).", "rev-vdW-DF2 force constants of an adsorbate by finite differences in the DFT code, 2 runs (72 atoms): 399 to 575 s each on 16 vCPUs (AMD EPYC)."]}